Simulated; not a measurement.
{"reaction": "SeEt2 → SeEt + Et", "what": "Loss of Et from diethylselenium as a radical, in the gas", "ligands": {"Et": "ethyl"}, "about": "Each species is calculated as one uncharged molecule in vacuum, in its lowest form found, whatever its form in a real solid, liquid or vapour. Molecules are chosen to fill series, and some have never been made.", "series": ["Loss of Et from MEt2 as a radical, in the gas", "Loss of X from SeX2 as a radical, in the gas", "Loss of Et from SeEtZ as a radical, in the gas"], "method": {"program": "The DFT code, in Gaussian basis sets, with all electrons and scalar relativity (X2C).", "structures": "Shapes, conformers and spins were searched with the learned potential OrbMol-v2. The lowest few of each spin were then relaxed in PBE0-D3(BJ), which also gave the harmonic vibrations. That used x2c-TZVPPall on C and H, and the energies' basis on other atoms.", "energies": "Single points on those structures, each with a search for lower electronic states, in x2c-TZVPPall (quadruple zeta from K on) with added diffuse functions, and with no counterpoise correction. Open shells are unrestricted, and so is a singlet where that lowers it. Each species has the spin that is lowest in ωB97M-V, which is the main method. ωB97M(2) is a double hybrid.", "CCSD(T)": "On restricted Hartree–Fock orbitals, in x2c-TZVPPall, plus MP2's change on going to x2c-QZVPPall with added diffuse functions. Hf to Hg instead have cc-pwCVTZ-PP and cc-pwCVQZ-PP, with core potentials. The valence is correlated, with any shells just under it, and the rest is frozen. It isn't extrapolated to a complete basis.", "thermal_terms": "An ideal gas at 1 bar, of rigid rotors with PBE0-D3(BJ)'s unscaled harmonic vibrations. The entropy of modes under about 100 cm⁻¹ is damped by Grimme's formula. Only one conformer counts, so entropies and free energies of floppy molecules are rough. All the methods share these terms, and the spin–orbit shift.", "charges_and_bond_orders": "Intrinsic charges and spin populations come from the DFT code's own form of intrinsic atomic orbitals, and bond orders are Wiberg–Mayer indices in similar orbitals.", "spin_orbit_coupling": "Only degenerate radicals' first-order lowering is counted, from their PBE0 orbitals, or for a free atom from the DFT code's built-in PBE atom."}, "check_against_measurements": "On 36 measured main-group bond enthalpies (nearly all to H, halogens or alkyls, and none of them to Ga or In), ωB97M-V is off by a mean of 10 kJ/mol (3.1%), and passes the marks that were set beforehand. Its changes between like molecules are 18% off, and 40 of the 40 clear ones have the right sign. The other methods' mean errors are PBE0-D3(BJ) 4.7% on 39, r²SCAN-D4 5.4% on 39, ωB97M(2) 3.3%, CCSD(T) 3.3% on 38. Cases that the two ωB97M functionals were probably fitted to don't count for those.", "check_of_the_search": "Of 139 random reactions that were searched again, with 2.5 times the effort and other random starts, 0 of 263 species and 2 of 32 saddles came out over 4 kJ/mol lower. The largest fall in a barrier was 41 kJ/mol (13%). The reaction enthalpies moved by a mean of 0.1 kJ/mol (0.04%). That leaves out 1 whose repeat hadn't ended.", "products_less_reactants": {"enthalpy_at_298_K_kJ_per_mol": {"ωB97M-V": 261.9, "PBE0-D3(BJ)": 260.1, "r²SCAN-D4": 244.8, "ωB97M(2)": 273.2, "CCSD(T)": 269.0}, "agreement": "The 5 values agree on its sign. They span 28 kJ/mol, or 11% of ωB97M-V's.", "its_parts_kJ_per_mol": {"ωB97M-V electronic energy": 279.2, "spin–orbit shift": 0.0, "PBE0-D3(BJ) zero-point energy": -21.6, "heating to 298 K": 4.4}, "PBE0-D3(BJ)_entropy_at_298_K_J_per_mol_K": 193, "ωB97M-V_Gibbs_energy_at_1_bar_kJ_per_mol": {"298 K": 204, "500 K": 164, "700 K": 125}, "D3(BJ)_dispersion's_part_of_PBE0's_value_kJ_per_mol": 11.9}, "the_broken_bond_in_PBE0-D3(BJ)": {"ligand": "Et", "distances_Å": {"Se–C": 1.952}, "bond_order": 0.99, "relaxed_force_constant_N_per_m": 246, "ligand's_intrinsic_charge_e": -0.05, "ligand's_Bader_charge_e": -0.07, "electronic_energy_to_part_the_unrelaxed_fragments_kJ_per_mol": 306, "their_relaxation_afterwards_kJ_per_mol": {"the rest": -1, "the ligand": -29}}, "ceilings_on_the_rate": {"method": "A rough ceiling, as no path was searched: the equilibrium constant, times the rate at which the two products would rejoin if every collision of hard spheres 5 Å across did so, and at most kT/h. A barrier to rejoining, a change of spin or the need to line up makes the real rate lower, perhaps by powers of ten. It's the forward rate alone, in the high-pressure limit, so a small molecule at a reactor's pressure can be far slower, and a surface far faster. The rates aren't checked against measurements, and an error of 10 kJ/mol changes one 8-fold at 300 °C. The methods share their entropies, whose error can be tenfold too, and isn't in the spread.", "200 °C": {"log10_of_the_rate_per_s": {"ωB97M-V": -8.8, "PBE0-D3(BJ)": -8.6, "r²SCAN-D4": -6.9, "ωB97M(2)": -10.1, "CCSD(T)": -9.6}, "spread_across_methods_in_powers_of_ten": 3.1, "in_ωB97M-V": {"set_by": "the products' parting", "ΔH_kJ_per_mol": 262, "log10_of_the_prefactor_of_exp(−ΔH/RT)_per_s": 20.1}}, "300 °C": {"log10_of_the_rate_per_s": {"ωB97M-V": -3.8, "PBE0-D3(BJ)": -3.6, "r²SCAN-D4": -2.2, "ωB97M(2)": -4.8, "CCSD(T)": -4.4}, "spread_across_methods_in_powers_of_ten": 2.6, "in_ωB97M-V": {"set_by": "the products' parting", "ΔH_kJ_per_mol": 262, "log10_of_the_prefactor_of_exp(−ΔH/RT)_per_s": 20.0}}, "400 °C": {"log10_of_the_rate_per_s": {"ωB97M-V": -0.3, "PBE0-D3(BJ)": -0.1, "r²SCAN-D4": 1.1, "ωB97M(2)": -1.1, "CCSD(T)": -0.8}, "spread_across_methods_in_powers_of_ten": 2.2, "in_ωB97M-V": {"set_by": "the products' parting", "ΔH_kJ_per_mol": 261, "log10_of_the_prefactor_of_exp(−ΔH/RT)_per_s": 20.0}}}, "species": [{"species": "SeEt2", "name": "diethylselenium", "formula": "C4H10Se", "spin": "singlet", "starts_relaxed": {"by the learned potential": 32, "by DFT, until clearly higher": 3}, "in_PBE0-D3(BJ)": {"bonds_to_the_centre": [{"ligand": "Et", "count": 2, "distances_Å": {"Se–C": 1.952}, "bond_order": 0.99, "relaxed_force_constant_N_per_m": 246, "ligand's_intrinsic_charge_e": -0.05}], "angles_degrees": {"C–Se–C": [99]}, "centre's_charge_e": {"intrinsic": 0.11, "Bader": 0.14}, "dipole_moment_D": 1.65, "highest_filled_level_eV": -5.96, "orbital_gap_eV": 5.75, "zero_point_energy_kJ_per_mol": 346.8, "entropy_at_298_K_J_per_mol_K": 358, "strongest_harmonic_infrared_bands_[cm⁻¹,km/mol]": [[1253, 25], [3043, 56], [3077, 19], [3112, 49], [3141, 40]], "atoms_Å": "Se 0.000 0.000 0.000; C 0.065 -2.285 1.816; C 0.123 -0.775 1.788; H -0.844 -2.653 1.338; H 0.084 -2.650 2.847; H 0.918 -2.728 1.299; H 1.029 -0.396 2.261; H -0.725 -0.334 2.313; C 2.866 -0.551 -0.117; C 1.557 -0.853 -0.812; H 3.047 0.524 -0.069; H 2.877 -0.938 0.903; H 3.699 -1.016 -0.651; H 1.552 -0.469 -1.833; H 1.367 -1.925 -0.867"}}, {"species": "SeEt", "name": "ethylselenium", "formula": "C2H5Se", "spin": "doublet", "⟨S²⟩_in_ωB97M-V": 0.753, "starts_relaxed": {"by the learned potential": 16, "by DFT, until clearly higher": 3}, "in_PBE0-D3(BJ)": {"bonds_to_the_centre": [{"ligand": "Et", "count": 1, "distances_Å": {"Se–C": 1.94}, "bond_order": 1.03, "relaxed_force_constant_N_per_m": 247, "ligand's_intrinsic_charge_e": -0.02}], "centre's_charge_e": {"intrinsic": 0.02, "Bader": 0.04}, "centre's_intrinsic_spin_population": 0.99, "dipole_moment_D": 1.65, "highest_filled_level_eV": -6.27, "orbital_gap_eV": 2.56, "zero_point_energy_kJ_per_mol": 169.4, "entropy_at_298_K_J_per_mol_K": 295, "strongest_harmonic_infrared_bands_[cm⁻¹,km/mol]": [[1249, 23], [1479, 10], [3044, 30], [3118, 15], [3141, 15]], "atoms_Å": "Se 0.000 0.000 0.000; C -1.690 1.086 -2.118; C -0.348 0.440 -1.857; H -2.507 0.435 -1.805; H -1.786 2.025 -1.571; H -1.812 1.298 -3.184; H 0.485 1.077 -2.165; H -0.229 -0.499 -2.404"}}, {"species": "Et", "name": "ethyl radical", "formula": "C2H5", "smiles": "[CH2]C", "spin": "doublet", "⟨S²⟩_in_ωB97M-V": 0.753}], "run_times": ["search over shapes, conformers and spins, with the learned potential OrbMol-v2, 3 runs (7 to 15 atoms): 14 to 53 s each on 4 vCPUs (AMD EPYC, Intel Xeon).", "PBE0-D3(BJ) relaxations and vibrations, in the DFT code, 3 runs (7 to 15 atoms): 20 to 199 s each on 4 vCPUs (AMD EPYC).", "single points in four functionals, with PBE0's charges and bond orders, in the DFT code, 3 runs (7 to 15 atoms): 19 to 102 s each on 4 vCPUs (AMD EPYC).", "CCSD(T) in a triple-zeta basis, and MP2 in a quadruple-zeta one, in the DFT code (15 atoms): 65 s on 16 vCPUs (AMD EPYC).", "CCSD(T) in a triple-zeta basis, and MP2 in a quadruple-zeta one, in the DFT code (8 atoms): 86 s on 8 vCPUs (AMD EPYC).", "CCSD(T) in a triple-zeta basis, and MP2 in a quadruple-zeta one, in the DFT code (7 atoms): 9 s on 4 vCPUs (AMD EPYC).", "PBE0-D3(BJ) single points of the two unrelaxed fragments, in the DFT code (8 atoms): 10 s on 4 vCPUs (AMD EPYC)."]}